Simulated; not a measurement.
{"formula": "FrKBr2", "space_group": "R-3m", "property": "band gap", "method": {"name": "HSE06, without phonons or spin–orbit coupling, but for the values that name the coupling", "program": "dft"}, "notes": ["The change that spin–orbit coupling makes to the gap is from HSE06 made self-consistent with it.", "The remaining notes are on the crystal's structure and ground state.", "Nearly all the compounds of Fr from which the hull is built are copies of like elements' compounds, so a missing competing phase is likelier than usual."], "values": {"band_gap_eV": 5.16, "gap_type": "direct", "valence_top_at": "Γ", "conduction_bottom_at": "Γ", "least_direct_gap_eV": 5.16, "band_gap_with_spin_orbit_eV": 4.96, "least_direct_gap_with_spin_orbit_eV": 4.96}, "structure": {"cell": {"a": 4.845, "c": 24.674}, "sites": [["Fr", "3a", 0, 0, 0], ["K", "3b", 0, 0, 0.5], ["Br", "6c", 0, 0, 0.2386]], "relaxed_in": "r²SCAN+rVV10", "starting_structure": "a guess, made by putting other elements into another crystal's structure, with its cell estimated from like compounds, by learned potentials and a fit to DFT's volumes"}, "ground_state": {"method": "r²SCAN+rVV10", "program": "dft", "energy_above_hull_meV_per_atom": 40, "band_gap_eV": 4.5, "band_gap_with_spin_orbit_eV": 4.32, "magnetic_order": "none"}, "notes_on_the_results": {"on_the_method": {"known_error": "In our tests on ten ionic halides to which it gave 4 to 6 eV, HSE06 was 1.1 to 2.6 eV narrower than the measured band gap."}}, "run_times": {"this_property": ["HSE06 single point with band energies (4 atoms, 32 k-points, bands at 1 k-point): 9 s on 16 vCPUs (Intel Xeon).", "HSE06 single point (4 atoms, 25 k-points): 5 s on 16 vCPUs (Intel Xeon).", "HSE06+SOC single point (4 atoms, 25 k-points): 99 s on 16 vCPUs (Intel Xeon).", "Together these used 30 vCPU-minutes."]}}